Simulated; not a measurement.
{"material": "amorphous Ta₀.₉Sc₀.₁O₂.₄ on Ga₂AsP", "family": "amorphous insulators on silicon, germanium and other cubic channels", "design": {"channel": "Ga2AsP", "host": "Ta", "guest": "Sc", "share": 0.1, "nitrogen": 0}, "what": "one periodic stack of amorphous Ta₀.₉Sc₀.₁O₂.₄ and Ga₂AsP(001), with two interfaces", "formula": "Ga48Sc4Ta32As20O98P20", "method": "A stack is periodic, with two abrupt interfaces on Ga₂AsP(001), and has no native oxide, interlayer, hydrogen or fixed charge. Both of the channel's faces end in Ga. The insulator has just enough extra anions to take the electrons of the faces' cut bonds. The channel is an unstrained, ordered cell of eight atoms, and not a random alloy. The insulator was melted and quenched between the faces by the learned potential PET-MAD, with every mass set to 25 u, under restraints that keep the channel whole, its back bonds free of anions, the anions apart and the film unpolarised. Then r²SCAN relaxed it for up to about eight steps at one k-point, with the channel's inner planes held, and lined up the two sides by the potentials at their atoms. The insulator's edges are medians over 6 cells of the glass alone, which PET-MAD quenched and r²SCAN relaxed. They are from PBE0 with 1/ε∞ of exact exchange, in one snapshot of PET-MAD's zero-point and 300 K vibrations. The channel's edges are HSE06's at r²SCAN's lattice, with the valence edge raised as spin–orbit coupling raises r²SCAN's. The code is our DFT code, but for the channel's lattice and spin–orbit shift and the glass's ε∞, which are VASP's.", "check_against_measurements": {"summary": "This method failed its check, against internal photoemission from one group on 12 channels and photoemission from seven groups on silicon. Between channels, a change in the insulator's conduction edge over the channel's valence edge was 0.68 eV off (root mean square), where 0.5 was allowed and predicting no change gives 0.70. A change of insulator was 0.69 eV off for electrons, against 0.64, and 0.87 for holes, against 0.92. Without silica, both were about twice as far off as predicting no change. Against internal photoemission, the conduction edges of insulators other than silica lay 0.5 eV too low on silicon, on average, and 0.5 eV too high on germanium. Barriers for holes were 0.7 eV too high on average, and Al₂O₃'s and HfO₂'s on silicon 0.9 to 2.3 eV too high. Nine of the alloy channels weren't compared, SiGe among them. The channel's gap, which the barrier for electrons subtracts, is unchecked, as are the density, the permittivity and the bonds.", "properties": {}}, "caveats": ["The potential feels no long-range field, and it sets where the ions near the interface end up, and so the interface's dipole. Melting eight pairs again in r²SCAN moved their mean barriers by up to 0.7 eV, and the standard errors leave that out.", "A stack has a gap if r²SCAN gives it over 0.3 eV at its one k-point. The others are averaged in, and the mean is unsound if they are the majority.", "By our own rule, a cell is partly crystallised if its cations' strongest Bragg peak is over half a perfect crystal's. Glassy ones have 0.15 to 0.4 of it, and some lie between.", "The hybrid's gaps of these glasses can miss those of real films by about 2 eV either way. Silica's is 9.9 eV against a measured 8.9 (Afanas'ev and Stesmans, 2000)."], "this_stack": {"electron_barrier_ev": 0.873, "hole_barrier_ev": 2.885, "r2scan_gap_at_one_k_point_ev": 1.883}, "mean_of_all_stacks": {"electron_barrier_ev": 0.816, "hole_barrier_ev": 2.943, "percent_with_a_gap": 100.0}, "partly_crystallised": false, "strongest_bragg_peak_of_the_cations": 0.438, "mean_atom_of_the_channel_faces": {"bonds_to_insulator_anions": 2.125, "bonds_to_insulator_cations": 0.062, "bonds_along_the_face": 0.0, "share_with_under_four_bonds": 0.062}, "largest_force_left_ev_angstrom": 0.081, "quench_ps": 13.8, "structure_from_learned_potential": {"lattice_angstrom": [[11.115, 0.0, 0.0], [0.0, 11.115, 0.0], [0.0, 0.0, 33.384]], "sites_fractional": [["Ga", 0.031, 0.0071, 0.4177], ["Ga", 0.2592, 0.3081, 0.4227], ["Ga", 0.9852, 0.4939, 0.4241], ["Ga", 0.2874, 0.7946, 0.4041], ["Ga", 0.4948, 0.9898, 0.41], ["Ga", 0.7722, 0.2873, 0.4185], ["Ga", 0.501, 0.4763, 0.4186], ["Ga", 0.7363, 0.7595, 0.4039], ["P", 0.1228, 0.3939, 0.3774], ["As", 0.3684, 0.1416, 0.3787], ["P", 0.1256, 0.878, 0.3717], ["As", 0.3858, 0.6238, 0.3768], ["P", 0.6304, 0.376, 0.3738], ["As", 0.8882, 0.1355, 0.3791], ["P", 0.6176, 0.8802, 0.366], ["As", 0.878, 0.6258, 0.3758], ["Ga", 0.01, 0.257, 0.3348], ["Ga", 0.2526, 0.0117, 0.3331], ["Ga", 0.0035, 0.7486, 0.332], ["Ga", 0.2469, 0.506, 0.3341], ["Ga", 0.5047, 0.2501, 0.3342], ["Ga", 0.7574, 0.0119, 0.3333], ["Ga", 0.5021, 0.7452, 0.3297], ["Ga", 0.7468, 0.5025, 0.3328], ["P", 0.125, 0.125, 0.2913], ["As", 0.375, 0.375, 0.2913], ["P", 0.125, 0.625, 0.2913], ["As", 0.375, 0.875, 0.2913], ["P", 0.625, 0.125, 0.2913], ["As", 0.875, 0.375, 0.2913], ["P", 0.625, 0.625, 0.2913], ["As", 0.875, 0.875, 0.2913], ["Ga", 0.0044, 0.0, 0.2497], ["Ga", 0.2456, 0.25, 0.2497], ["Ga", 0.0044, 0.5, 0.2497], ["Ga", 0.2456, 0.75, 0.2497], ["Ga", 0.5044, 0.0, 0.2497], ["Ga", 0.7456, 0.25, 0.2497], ["Ga", 0.5044, 0.5, 0.2497], ["Ga", 0.7456, 0.75, 0.2497], ["P", 0.125, 0.375, 0.2081], ["As", 0.375, 0.125, 0.2081], ["P", 0.125, 0.875, 0.2081], ["As", 0.375, 0.625, 0.2081], ["P", 0.625, 0.375, 0.2081], ["As", 0.875, 0.125, 0.2081], ["P", 0.625, 0.875, 0.2081], ["As", 0.875, 0.625, 0.2081], ["Ga", 0.0044, 0.25, 0.1665], ["Ga", 0.2456, 0.0, 0.1665], ["Ga", 0.0044, 0.75, 0.1665], ["Ga", 0.2456, 0.5, 0.1665], ["Ga", 0.5044, 0.25, 0.1665], ["Ga", 0.7456, 0.0, 0.1665], ["Ga", 0.5044, 0.75, 0.1665], ["Ga", 0.7456, 0.5, 0.1665], ["P", 0.125, 0.125, 0.1249], ["As", 0.375, 0.375, 0.1249], ["P", 0.125, 0.625, 0.1249], ["As", 0.375, 0.875, 0.1249], ["P", 0.625, 0.125, 0.1249], ["As", 0.875, 0.375, 0.1249], ["P", 0.625, 0.625, 0.1249], ["As", 0.875, 0.875, 0.1249], ["Ga", 0.999, 0.0013, 0.0801], ["Ga", 0.2428, 0.253, 0.0843], ["Ga", 0.0027, 0.4993, 0.0827], ["Ga", 0.2478, 0.7512, 0.0798], ["Ga", 0.5071, 0.996, 0.0842], ["Ga", 0.7538, 0.2461, 0.0818], ["Ga", 0.5003, 0.4988, 0.0823], ["Ga", 0.7515, 0.7468, 0.0837], ["P", 0.1176, 0.3679, 0.0416], ["As", 0.3769, 0.1279, 0.0466], ["P", 0.1182, 0.8762, 0.0377], ["As", 0.379, 0.6223, 0.0361], ["P", 0.6222, 0.3648, 0.0434], ["As", 0.8791, 0.1272, 0.0329], ["P", 0.6377, 0.8782, 0.0447], ["As", 0.8795, 0.6258, 0.0402], ["Ga", 0.0298, 0.2366, 0.9893], ["Ga", 0.2433, 0.0165, 0.0043], ["Ga", 0.0134, 0.7372, 0.9939], ["Ga", 0.2252, 0.4995, 0.001], ["Ga", 0.5264, 0.2167, 0.0024], ["Ga", 0.7466, 0.9933, 0.9929], ["Ga", 0.5383, 0.7427, 0.0035], ["Ga", 0.7315, 0.504, 0.0064], ["O", 0.5015, 0.135, 0.7685], ["Ta", 0.9963, 0.5217, 0.7767], ["Ta", 0.8172, 0.8806, 0.486], ["O", 0.8283, 0.3879, 0.8512], ["O", 0.9607, 0.6129, 0.8201], ["O", 0.989, 0.1198, 0.7069], ["O", 0.3898, 0.3827, 0.4409], ["O", 0.4541, 0.6304, 0.9189], ["O", 0.0614, 0.4985, 0.6119], ["O", 0.5824, 0.0102, 0.9001], ["O", 0.924, 0.8918, 0.7041], ["O", 0.2788, 0.3298, 0.7969], ["O", 0.4457, 0.3049, 0.9636], ["O", 0.1239, 0.9307, 0.7336], ["O", 0.3083, 0.2817, 0.8847], ["O", 0.1091, 0.3247, 0.7067], ["O", 0.4909, 0.6798, 0.7573], ["O", 0.5852, 0.5593, 0.4567], ["O", 0.2069, 0.6845, 0.8873], ["Ta", 0.2756, 0.5615, 0.5772], ["O", 0.1208, 0.6092, 0.9799], ["O", 0.3951, 0.0094, 0.6647], ["O", 0.7353, 0.0087, 0.5134], ["Sc", 0.5157, 0.9224, 0.8495], ["O", 0.4839, 0.2194, 0.6851], ["Ta", 0.103, 0.8802, 0.6808], ["Ta", 0.9891, 0.6229, 0.5198], ["O", 0.6194, 0.4633, 0.5432], ["O", 0.3575, 0.909, 0.9838], ["O", 0.589, 0.7412, 0.5272], ["O", 0.7198, 0.7728, 0.4576], ["Sc", 0.4233, 0.7742, 0.5521], ["O", 0.9799, 0.1649, 0.7826], ["Ta", 0.8489, 0.7387, 0.7052], ["O", 0.3934, 0.8751, 0.8995], ["O", 0.7933, 0.2819, 0.5782], ["Ta", 0.6588, 0.0599, 0.776], ["Ta", 0.2931, 0.0038, 0.4869], ["O", 0.6884, 0.6073, 0.815], ["O", 0.9635, 0.4639, 0.5396], ["Ta", 0.3905, 0.3324, 0.6537], ["O", 0.1529, 0.0189, 0.4551], ["O", 0.5137, 0.7866, 0.6761], ["O", 0.0083, 0.7451, 0.9366], ["Ta", 0.7313, 0.0859, 0.8863], ["O", 0.0, 0.2585, 0.6309], ["O", 0.5715, 0.8205, 0.9538], ["O", 0.8766, 0.388, 0.4406], ["Ta", 0.8433, 0.3708, 0.9173], ["O", 0.3912, 0.8035, 0.8277], ["O", 0.93, 0.5171, 0.9056], ["O", 0.1671, 0.2848, 0.4687], ["Ta", 0.6237, 0.6638, 0.9204], ["O", 0.8064, 0.6036, 0.5069], ["O", 0.3694, 0.9006, 0.4357], ["O", 0.3535, 0.4127, 0.7044], ["O", 0.3414, 0.4679, 0.6213], ["Ta", 0.6149, 0.1117, 0.489], ["O", 0.1188, 0.0209, 0.6507], ["Sc", 0.8177, 0.579, 0.857], ["O", 0.4415, 0.0891, 0.4815], ["O", 0.1501, 0.456, 0.8728], ["Ta", 0.2395, 0.3574, 0.7412], ["O", 0.0404, 0.3689, 0.8093], ["Ta", 0.633, 0.321, 0.5723], ["Ta", 0.0947, 0.1913, 0.6695], ["O", 0.6878, 0.5231, 0.9004], ["O", 0.2241, 0.4133, 0.952], ["O", 0.7396, 0.2117, 0.7796], ["Ta", 0.6441, 0.597, 0.5075], ["O", 0.6072, 0.9961, 0.7224], ["O", 0.8596, 0.8616, 0.979], ["Ta", 0.9485, 0.3717, 0.588], ["O", 0.0221, 0.735, 0.6589], ["O", 0.2486, 0.8084, 0.6698], ["O", 0.8009, 0.668, 0.6574], ["O", 0.9417, 0.8006, 0.5094], ["Ta", 0.364, 0.7113, 0.8772], ["O", 0.9256, 0.6917, 0.5756], ["Ta", 0.3027, 0.2613, 0.9401], ["O", 0.3668, 0.0987, 0.9331], ["O", 0.7844, 0.4079, 0.9665], ["O", 0.1579, 0.5037, 0.7564], ["O", 0.5315, 0.3238, 0.616], ["O", 0.8632, 0.4184, 0.7667], ["O", 0.7858, 0.7378, 0.9033], ["O", 0.279, 0.1792, 0.7289], ["O", 0.9444, 0.6322, 0.7348], ["Ta", 0.3981, 0.8564, 0.6434], ["O", 0.8407, 0.9476, 0.8682], ["Sc", 0.1012, 0.5735, 0.9187], ["O", 0.3956, 0.5897, 0.5415], ["O", 0.2466, 0.1157, 0.5284], ["Ta", 0.9775, 0.0172, 0.7541], ["O", 0.1088, 0.1701, 0.8564], ["O", 0.4293, 0.5844, 0.8393], ["O", 0.5858, 0.8756, 0.7912], ["Ta", 0.54, 0.6801, 0.8118], ["O", 0.6834, 0.2392, 0.4634], ["O", 0.0257, 0.2466, 0.5498], ["Ta", 0.8732, 0.2892, 0.8055], ["O", 0.6402, 0.6195, 0.9782], ["O", 0.8978, 0.9452, 0.4439], ["O", 0.2425, 0.3929, 0.55], ["Ta", 0.185, 0.3223, 0.845], ["Ta", 0.8922, 0.8633, 0.9222], ["O", 0.6238, 0.0107, 0.4433], ["O", 0.7224, 0.2435, 0.9051], ["Ta", 0.5349, 0.8305, 0.733], ["Ta", 0.4238, 0.0921, 0.7192], ["O", 0.2563, 0.2384, 0.6452], ["O", 0.0339, 0.5887, 0.4662], ["O", 0.5745, 0.2022, 0.5394], ["O", 0.3168, 0.7147, 0.6008], ["O", 0.9718, 0.2812, 0.9383], ["O", 0.8163, 0.9855, 0.7668], ["O", 0.8687, 0.1587, 0.8514], ["O", 0.5793, 0.7579, 0.8679], ["O", 0.7065, 0.765, 0.7294], ["O", 0.3933, 0.9229, 0.7366], ["O", 0.6421, 0.0601, 0.8336], ["Ta", 0.9395, 0.6201, 0.6234], ["Ta", 0.9991, 0.0369, 0.8537], ["O", 0.4658, 0.8915, 0.5937], ["O", 0.143, 0.6273, 0.5438], ["O", 0.0374, 0.9557, 0.9011], ["O", 0.7973, 0.0224, 0.9361], ["O", 0.8364, 0.4792, 0.6129], ["O", 0.0355, 0.952, 0.8078], ["Ta", 0.1702, 0.2671, 0.5243], ["Ta", 0.464, 0.9653, 0.9442], ["O", 0.1788, 0.1602, 0.9737], ["O", 0.5856, 0.0715, 0.9791], ["O", 0.3102, 0.8671, 0.5155]]}, "structure_after_r2scan": {"lattice_angstrom": [[11.115, 0.0, 0.0], [0.0, 11.115, 0.0], [0.0, 0.0, 33.384]], "sites_fractional": [["Ga", 0.0043, 0.9739, 0.4239], ["Ga", 0.2564, 0.2894, 0.4188], ["Ga", 0.9809, 0.4847, 0.424], ["Ga", 0.2793, 0.787, 0.4047], ["Ga", 0.5029, 0.9718, 0.4173], ["Ga", 0.7709, 0.2779, 0.4167], ["Ga", 0.4912, 0.4622, 0.4171], ["Ga", 0.7662, 0.7757, 0.4085], ["P", 0.12, 0.3868, 0.3767], ["As", 0.3761, 0.1275, 0.3811], ["P", 0.119, 0.8747, 0.373], ["As", 0.3847, 0.621, 0.3771], ["P", 0.6288, 0.3714, 0.3732], ["As", 0.8865, 0.1225, 0.3811], ["P", 0.6253, 0.8767, 0.3697], ["As", 0.8805, 0.6231, 0.3764], ["Ga", 0.0065, 0.2501, 0.3354], ["Ga", 0.2505, 0.0085, 0.3343], ["Ga", 0.0028, 0.7445, 0.332], ["Ga", 0.2443, 0.5035, 0.334], ["Ga", 0.5027, 0.2456, 0.3341], ["Ga", 0.7532, 0.0091, 0.3337], ["Ga", 0.5051, 0.7471, 0.3314], ["Ga", 0.7457, 0.5029, 0.3334], ["P", 0.125, 0.125, 0.2913], ["As", 0.375, 0.375, 0.2913], ["P", 0.125, 0.625, 0.2913], ["As", 0.375, 0.875, 0.2913], ["P", 0.625, 0.125, 0.2913], ["As", 0.875, 0.375, 0.2913], ["P", 0.625, 0.625, 0.2913], ["As", 0.875, 0.875, 0.2913], ["Ga", 0.0044, 0.0, 0.2497], ["Ga", 0.2456, 0.25, 0.2497], ["Ga", 0.0044, 0.5, 0.2497], ["Ga", 0.2456, 0.75, 0.2497], ["Ga", 0.5044, 0.0, 0.2497], ["Ga", 0.7456, 0.25, 0.2497], ["Ga", 0.5044, 0.5, 0.2497], ["Ga", 0.7456, 0.75, 0.2497], ["P", 0.125, 0.375, 0.2081], ["As", 0.375, 0.125, 0.2081], ["P", 0.125, 0.875, 0.2081], ["As", 0.375, 0.625, 0.2081], ["P", 0.625, 0.375, 0.2081], ["As", 0.875, 0.125, 0.2081], ["P", 0.625, 0.875, 0.2081], ["As", 0.875, 0.625, 0.2081], ["Ga", 0.0044, 0.25, 0.1665], ["Ga", 0.2456, 0.0, 0.1665], ["Ga", 0.0044, 0.75, 0.1665], ["Ga", 0.2456, 0.5, 0.1665], ["Ga", 0.5044, 0.25, 0.1665], ["Ga", 0.7456, 0.0, 0.1665], ["Ga", 0.5044, 0.75, 0.1665], ["Ga", 0.7456, 0.5, 0.1665], ["P", 0.125, 0.125, 0.1249], ["As", 0.375, 0.375, 0.1249], ["P", 0.125, 0.625, 0.1249], ["As", 0.375, 0.875, 0.1249], ["P", 0.625, 0.125, 0.1249], ["As", 0.875, 0.375, 0.1249], ["P", 0.625, 0.625, 0.1249], ["As", 0.875, 0.875, 0.1249], ["Ga", 0.0016, 0.0018, 0.079], ["Ga", 0.2389, 0.2546, 0.0842], ["Ga", 0.9995, 0.5039, 0.0829], ["Ga", 0.2465, 0.7486, 0.0798], ["Ga", 0.5084, 0.9971, 0.0848], ["Ga", 0.7503, 0.2474, 0.0818], ["Ga", 0.4986, 0.4997, 0.0829], ["Ga", 0.7501, 0.7477, 0.0835], ["P", 0.1124, 0.3732, 0.0425], ["As", 0.3746, 0.1267, 0.0479], ["P", 0.1216, 0.8735, 0.0358], ["As", 0.376, 0.6191, 0.0366], ["P", 0.6172, 0.367, 0.0434], ["As", 0.8722, 0.1274, 0.0335], ["P", 0.6363, 0.8783, 0.0443], ["As", 0.8751, 0.6278, 0.0391], ["Ga", 0.011, 0.2497, 0.992], ["Ga", 0.2697, 0.9943, 0.0037], ["Ga", 0.0065, 0.7414, 0.9915], ["Ga", 0.2193, 0.5035, 0.0009], ["Ga", 0.5181, 0.2186, 0.0033], ["Ga", 0.745, 0.989, 0.9924], ["Ga", 0.5162, 0.7598, 0.003], ["Ga", 0.7185, 0.5133, 0.0064], ["O", 0.4814, 0.1346, 0.7641], ["Ta", 0.988, 0.5137, 0.7758], ["Ta", 0.7594, 0.8589, 0.4915], ["O", 0.8132, 0.3883, 0.8499], ["O", 0.9614, 0.6006, 0.8206], ["O", 0.9907, 0.1145, 0.7104], ["O", 0.3766, 0.3744, 0.4398], ["O", 0.4497, 0.6473, 0.921], ["O", 0.0105, 0.4686, 0.6213], ["O", 0.5513, 0.0409, 0.8985], ["O", 0.9025, 0.8829, 0.7019], ["O", 0.2647, 0.317, 0.7939], ["O", 0.4316, 0.2898, 0.9628], ["O", 0.1048, 0.9056, 0.7285], ["O", 0.2852, 0.251, 0.8865], ["O", 0.0946, 0.3223, 0.7053], ["O", 0.48, 0.6802, 0.7589], ["O", 0.5747, 0.5217, 0.4597], ["O", 0.2028, 0.6761, 0.8879], ["Ta", 0.2879, 0.5624, 0.5659], ["O", 0.1109, 0.6079, 0.9788], ["O", 0.3681, 0.9924, 0.6624], ["O", 0.7302, 0.0103, 0.5187], ["Sc", 0.4936, 0.9341, 0.8493], ["O", 0.4636, 0.2081, 0.6783], ["Ta", 0.0783, 0.8625, 0.6759], ["Ta", 0.9736, 0.6102, 0.5203], ["O", 0.6157, 0.4794, 0.5446], ["O", 0.3911, 0.8782, 0.989], ["O", 0.6252, 0.7604, 0.525], ["O", 0.6963, 0.73, 0.4569], ["Sc", 0.4466, 0.7827, 0.5499], ["O", 0.9527, 0.1393, 0.7874], ["Ta", 0.831, 0.7243, 0.7029], ["O", 0.3837, 0.8832, 0.9011], ["O", 0.7959, 0.2496, 0.5746], ["Ta", 0.6378, 0.0603, 0.7738], ["Ta", 0.287, 0.9959, 0.4858], ["O", 0.685, 0.6217, 0.8151], ["O", 0.9642, 0.4512, 0.542], ["Ta", 0.3804, 0.3332, 0.6485], ["O", 0.1316, 0.9885, 0.4615], ["O", 0.4863, 0.7712, 0.6761], ["O", 0.0015, 0.7446, 0.9337], ["Ta", 0.7164, 0.0894, 0.8852], ["O", 0.9853, 0.2364, 0.6324], ["O", 0.5837, 0.8362, 0.9514], ["O", 0.8745, 0.3758, 0.441], ["Ta", 0.8256, 0.3752, 0.9174], ["O", 0.3779, 0.8098, 0.8286], ["O", 0.9208, 0.5165, 0.9049], ["O", 0.1598, 0.2662, 0.4654], ["Ta", 0.6203, 0.6734, 0.9208], ["O", 0.8053, 0.5641, 0.5026], ["O", 0.3592, 0.8948, 0.4374], ["O", 0.3421, 0.4069, 0.6996], ["O", 0.3305, 0.4651, 0.6131], ["Ta", 0.6074, 0.1121, 0.4942], ["O", 0.097, 0.0109, 0.6505], ["Sc", 0.8122, 0.5802, 0.8566], ["O", 0.4372, 0.0878, 0.4807], ["O", 0.1395, 0.4381, 0.8723], ["Ta", 0.2289, 0.351, 0.738], ["O", 0.0277, 0.3546, 0.8073], ["Ta", 0.6484, 0.3432, 0.5753], ["Ta", 0.0921, 0.1816, 0.6695], ["O", 0.6792, 0.5301, 0.9001], ["O", 0.2227, 0.4191, 0.9509], ["O", 0.7215, 0.21, 0.7794], ["Ta", 0.6459, 0.5957, 0.5019], ["O", 0.5838, 0.9933, 0.7187], ["O", 0.8696, 0.8699, 0.9769], ["Ta", 0.9369, 0.3402, 0.5859], ["O", 0.9758, 0.7192, 0.6567], ["O", 0.2208, 0.7914, 0.6598], ["O", 0.7676, 0.6255, 0.6617], ["O", 0.8951, 0.7812, 0.5108], ["Ta", 0.3567, 0.7176, 0.8782], ["O", 0.8977, 0.6667, 0.5755], ["Ta", 0.2799, 0.2581, 0.9429], ["O", 0.3304, 0.071, 0.9537], ["O", 0.7643, 0.4163, 0.9657], ["O", 0.1489, 0.4968, 0.755], ["O", 0.5341, 0.3341, 0.6157], ["O", 0.8522, 0.4134, 0.7662], ["O", 0.7819, 0.7394, 0.901], ["O", 0.2602, 0.1716, 0.7228], ["O", 0.924, 0.6317, 0.7375], ["Ta", 0.3823, 0.8401, 0.6395], ["O", 0.8233, 0.9497, 0.8649], ["Sc", 0.0935, 0.5651, 0.9181], ["O", 0.409, 0.6085, 0.531], ["O", 0.2521, 0.1175, 0.5267], ["Ta", 0.9575, 0.9986, 0.751], ["O", 0.0938, 0.1577, 0.8519], ["O", 0.4309, 0.5934, 0.842], ["O", 0.5684, 0.8801, 0.7893], ["Ta", 0.5359, 0.6917, 0.813], ["O", 0.6754, 0.2092, 0.4574], ["O", 0.041, 0.2399, 0.5522], ["Ta", 0.8579, 0.2854, 0.8053], ["O", 0.6301, 0.6311, 0.9778], ["O", 0.8581, 0.8942, 0.441], ["O", 0.2571, 0.3985, 0.5401], ["Ta", 0.1754, 0.3064, 0.8436], ["Ta", 0.889, 0.8659, 0.9186], ["O", 0.6131, 0.9612, 0.4595], ["O", 0.7078, 0.2437, 0.9059], ["Ta", 0.5164, 0.8263, 0.7314], ["Ta", 0.4084, 0.0824, 0.7139], ["O", 0.2433, 0.2394, 0.641], ["O", 0.029, 0.5759, 0.4685], ["O", 0.5873, 0.2247, 0.5388], ["O", 0.3324, 0.71, 0.5952], ["O", 0.9503, 0.2883, 0.9406], ["O", 0.7911, 0.9852, 0.7612], ["O", 0.8534, 0.1629, 0.8531], ["O", 0.5712, 0.7751, 0.8676], ["O", 0.6894, 0.7671, 0.726], ["O", 0.3742, 0.918, 0.7355], ["O", 0.6287, 0.0594, 0.8319], ["Ta", 0.8935, 0.5896, 0.6227], ["Ta", 0.9766, 0.0323, 0.8457], ["O", 0.4768, 0.8874, 0.5958], ["O", 0.1365, 0.6207, 0.5458], ["O", 0.0245, 0.9547, 0.8942], ["O", 0.7772, 0.0141, 0.9337], ["O", 0.7897, 0.4506, 0.6028], ["O", 0.0116, 0.9285, 0.8026], ["Ta", 0.1763, 0.2655, 0.5203], ["Ta", 0.469, 0.9701, 0.9447], ["O", 0.1555, 0.1866, 0.975], ["O", 0.5801, 0.0742, 0.9795], ["O", 0.3182, 0.8726, 0.5191]]}, "definitions": "The barrier for holes is the channel's valence edge less the insulator's, and that for electrons is the insulator's conduction edge less the channel's. By our own rule, the glass's valence edge passes over one filled level for every 20 anions, which in oxides usually puts it 0.2 to 0.7 eV under the highest, and with nitrogen can put it further. Its conduction edge passes over up to as many empty levels that are spread over fewer than ten atoms.", "run_times": ["r²SCAN and HSE06 on the channel's crystal in our DFT code (8 atoms): 49 s on 16 vCPUs (AMD EPYC).", "melt, quench and vibrations of the glass with PET-MAD, 6 runs (102 atoms): 1,667 to 2,326 s each on 4 vCPUs (AMD EPYC).", "r²SCAN relaxation of the glass in our DFT code, 6 runs (102 atoms): 134 to 610 s each on 16 vCPUs (AMD EPYC, Intel Xeon).", "levels of the glass in our DFT code, once with HSE06 and twice with dielectric-dependent PBE0, 6 runs (102 atoms): 219 to 523 s each on 16 vCPUs (AMD EPYC, Intel Xeon).", "melt and quench of the insulator on the channel with PET-MAD, 10 runs (222 atoms): 832 to 2,370 s each on 16 vCPUs (AMD EPYC).", "r²SCAN relaxation of the stack in our DFT code, 10 runs (222 atoms): 191 to 592 s each on 16 vCPUs (AMD EPYC, Intel Xeon)."]}